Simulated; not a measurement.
{"formula": "CaMnZnP", "space_group": "P4/nmm", "property": "magnetic moments under pressure", "method": {"name": "r²SCAN, from cells of slightly less and more volume with the shape and atoms relaxed, at 0 K", "program": "dft", "known_error": "In our tests of r²SCAN on three strongly magnetic metals, the net moment's fall with pressure was within 12% of the measured one in two of them, but three times too small in YFe₂, and in 29 crystals whose d ln m/d ln V was 1 or more, another meta-GGA found no magnetic order in half, and typically differed by a factor of two in the rest."}, "notes": ["The remaining notes are on the crystal's structure and ground state.", "r²SCAN can give a metal moments that are too large, or that the real one lacks, and can choose the wrong order."], "values": {"log_moment_slope_with_log_volume": 0.55, "hydrostatic_bulk_modulus_GPa": 49.3}, "structure": {"origin_choice": 2, "cell": {"a": 3.806, "c": 11.073}, "sites": [["Ca", "2c", 0.25, 0.25, 0.255], ["Mn", "2a", 0.75, 0.25, 0], ["Zn", "2b", 0.75, 0.25, 0.5], ["P", "2c", 0.25, 0.25, 0.8666]], "relaxed_in": "r²SCAN", "starting_structure": "a calculated one from the Alexandria database"}, "ground_state": {"method": "r²SCAN", "program": "dft", "energy_above_hull_meV_per_atom": 138, "magnetic_order": "antiferromagnetic"}, "notes_on_the_results": {"notes": ["With 2% less and more volume (steps of 0.02 in ln V), and the shape and atoms relaxed, in the same magnetic order, the pressure changes by +1.02 and −0.95 GPa, which is a bulk modulus of 49.3 GPa. Each 1% of volume changes a by 0.29% and c by 0.41%.", "The integral of the spin density's size, which is 0.98 μB per atom, changes by −1.13% when squeezed and by +1.06% when stretched, so d ln m/d ln V is 0.55."]}, "run_times": {"this_property": ["r²SCAN relaxation in a fixed cell, 7 runs (8 atoms, 588 k-points, spin-polarised): from 21 s (1 step) to 47 s (4 steps) on 16 vCPUs (Intel Xeon), summing to 3.6 min."]}}